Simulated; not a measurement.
{"formula": "La3YIr8", "space_group": "R3m", "property": "Mössbauer parameters", "of": {"nucleus": "193Ir"}, "method": {"name": "r²SCAN", "program": "dft", "known_error": "These runs use's own PAW data, which differ from the ground state's."}, "notes": ["Spin–orbit coupling is left out, which can move the gradients at and beside Ir. In our tests it moved some heavy elements' by next to nothing, and Bi's in Bi₂Se₃ by over half."], "caution": "The crystal's structure or ground state is in some doubt; see the notes after the results.", "values": {"sites": {"Ir1": {"isomer_shift_mm_per_s": 1.07, "quadrupole_splitting_mm_per_s": -3.61, "Vzz_1e21_V_per_m2": -23.4, "asymmetry": 0, "Vzz_axis": "along c"}, "Ir2": {"isomer_shift_mm_per_s": 1.06, "quadrupole_splitting_mm_per_s": -3.91, "Vzz_1e21_V_per_m2": -25.4, "asymmetry": 0, "Vzz_axis": "along c"}, "Ir3": {"isomer_shift_mm_per_s": 1.03, "quadrupole_splitting_mm_per_s": -3.6, "Vzz_1e21_V_per_m2": -23.3, "asymmetry": 0.11, "Vzz_axis": "at 33° to its shortest bond (to Ir)"}, "Ir4": {"isomer_shift_mm_per_s": 1.09, "quadrupole_splitting_mm_per_s": -3.91, "Vzz_1e21_V_per_m2": -25.3, "asymmetry": 0.1, "Vzz_axis": "at 36° to its shortest bond (to Ir)"}}, "mean_isomer_shift_mm_per_s": 1.06}, "structure": {"cell": {"a": 5.419, "c": 26.556}, "sites": [["La", "3a", 0, 0, 0], ["La", "3a", 0, 0, 0.125], ["La", "3a", 0, 0, 0.4999], ["Y", "3a", 0, 0, 0.625], ["Ir", "3a", 0, 0, 0.3122], ["Ir", "3a", 0, 0, 0.8124], ["Ir", "9b", 0.1663, 0.8337, 0.8971], ["Ir", "9b", 0.1673, 0.8327, 0.3945]], "relaxed_in": "r²SCAN", "starting_structure": "a calculated one from the Alexandria database"}, "ground_state": {"method": "r²SCAN", "program": "dft", "energy_above_hull_meV_per_atom": 15, "magnetic_order": "none"}, "notes_on_the_results": {"notes": ["The parameters are for atoms at rest. Velocities are for the γ ray of 73 keV. The splitting has the sign of eQVzz, for the ground level's tabulated quadrupole moment Q of +751 mb (Stone, IAEA, INDC(NDS)-0833, 2021). A site's number counts its element's sites in the structure's order.", "By Löwdin's projections in the DFT code, Ir1's d orbitals hold 7.98 electrons, and dxy + dx²−y² − (dxz + dyz)/2 − dz² is +0.26, with z along the axis of Vzz; Ir2's d orbitals hold 7.99 electrons, and dxy + dx²−y² − (dxz + dyz)/2 − dz² is +0.25, with z along the axis of Vzz; Ir4's d orbitals hold 7.98 electrons, and dxy + dx²−y² − (dxz + dyz)/2 − dz² is +0.25, with z along the axis of Vzz. These counts move charge from anions to cations, so they compare only between sites with like neighbours, and to about 0.03 electron. A positive imbalance makes Vzz more positive, but uneven p orbitals, which aren't counted, often outweigh it.", "The isomer shift is against Ir metal, from the density at the nucleus by a straight line that is fitted to the measured shifts of 7 sites. So few sites make the known error itself unsure, and five of them are complex ions, which we calculated in salts of our own choice.", "The remaining notes are on the crystal's structure and ground state.", "Spin–orbit coupling takes the ground state's density of states at the Fermi level from 0.35 to 0.59 per eV per atom. So large a change may come from a sharp peak, and is then unreliable."]}, "run_times": {"this_property": ["r²SCAN single point with electric field gradients (12 atoms, 864 k-points): 2.8 min on 4 vCPUs (Intel Xeon).", "r²SCAN single point with electric field gradients on a coarser k-mesh as a check (12 atoms, 500 k-points): 54 s on 4 vCPUs (Intel Xeon).", "r²SCAN single point (12 atoms, 500 k-points): 66 s on 4 vCPUs (AMD EPYC).", "Together these used 19 vCPU-minutes."]}}